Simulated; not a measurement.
{"formula": "Sc3RhGaAl2Si2", "space_group": "Amm2", "property": "optical response and colour of a metal", "method": {"name": "r²SCAN", "program": "dft", "known_error": "In our tests on 21 metals, its reflectance near 633 nm missed the measured one by 4 percentage points in the median, but by 19 to 28 in copper, TiN and AuAl₂, and in an earlier test by 38 in VN."}, "notes": ["The spectrum is that of independent particles, without local fields or spin–orbit coupling. The free electrons' damping isn't calculated, but taken as 0.1 eV. The transitions between bands are smeared by 0.1 eV, and their lifetimes, which would smooth peaks and dips, are left out.", "A reflectance is a flat surface's at normal incidence, and the colour is that of its mirror reflection in daylight. They and ε are means over polarisations. The film is free-standing and has that mean ε, and the sunlight is AM1.5G. The sphere is far smaller than the wavelength, and a value for a range is a mean over photon energy. The dip is the lowest clear local minimum from 390 to 750 nm, and its place is only rough.", "The lowest plasmon is taken as the first energy at which ε₁ rises through zero with an ε₂ under 2, or under 5 if that zero is sharp. The strongest peak of energy loss can lie far higher. Over 8 eV ε₁ often grazes zero, so the plasmon can be many eV wide, and another zero could have counted. Its energy hasn't been tested against measurement."], "values": {"unscreened_plasma_energy_of_free_electrons_eV": 2.83, "polarisation_of_plasmon_and_onset": "none, as they are those of the mean ε", "lowest_plasmon_eV": 16.1, "interband_onset_eV": null, "reflectance_percent": {"450 nm": 52, "550 nm": 46, "633 nm": 50, "650 nm": 50}, "permittivity_at_633_nm": {"ε1": 9.4, "ε2": 21}, "dip_in_reflectance": {"wavelength_nm": 520, "reflectance_percent": 45}, "interband_ε2": {"0.5 eV": 25, "0.75 eV": 11, "1 eV": 21, "1.25 eV": 22, "1.5 eV": 21, "2 eV": 21, "3 eV": 17, "5 eV": 9.6}, "colour_CIELAB": {"L*": 75, "a*": 5, "b*": -3, "C*": 6}, "sunlight_absorbed_by_an_opaque_piece_percent": 50, "daylight_through_a_10_nm_film_percent": 23, "width_of_hyperbolic_range_eV": 0.0, "absorption_of_a_small_sphere_in_water_um2_per_um3": {"400 to 700 nm": 10, "700 to 1350 nm": 4.0}, "mean_interband_ε2_from_800_to_2500_nm": 19}, "structure": {"cell": {"a": 4.052, "b": 11.366, "c": 6.596}, "sites": [["Sc", "2a", 0, 0, 0], ["Sc", "4d", 0, 0.2088, 0.3715], ["Rh", "2a", 0, 0, 0.5852], ["Ga", "2b", 0.5, 0, 0.3356], ["Al", "4e", 0.5, 0.1191, 0.7013], ["Si", "4e", 0.5, 0.1677, 0.0803]], "relaxed_in": "r²SCAN", "starting_structure": "a calculated one from the Open Quantum Materials Database"}, "ground_state": {"method": "r²SCAN", "program": "dft", "energy_above_hull_meV_per_atom": 0, "magnetic_order": "none"}, "notes_on_the_results": {"notes": ["The free electrons' plasma energy is 2.83 eV (2.9 along a, 2.8 along b and 2.8 along c). The mean ε₁ first rises through zero at 0.64 eV, but with an ε₂ of 16 that is too damped to count as a plasmon. The lowest zero that is sharp, or has little loss, is the plasmon at 16.10 eV.", "Up to 8 eV, the mean ε₂ of the transitions between bands has local peaks of 24 at 1.2 eV and 22 at 2.7 eV. It is already over 1 at 0.3 eV, the lowest energy that is looked at, so no onset is given. A clear window, in which it stays under 1 just above the plasmon, is looked for only where the plasmon lies under 5 eV.", "At 633 nm, depending on the polarisation, it reflects 49% along a, 52% along b and 50% along c, a contrast of 2 points by the unrounded values.", "The absorption of a small sphere of it in water has no strong, clear peak between 0.5 and 5 eV, but rises to 55 μm² per μm³ by 5 eV. The sphere's plasmon needs ε₁ near −3.5 and a small ε₂.", "From 3.64 eV to 3.90 eV, ε₁ is negative for one polarisation and positive for another, and that is the widest of several such stretches. But to count as hyperbolic it has to be larger in size than ε₂ in both, and no such range is 0.05 eV wide. Within that stretch it comes nearest at 3.70 eV, where ε is 1.1 + 15i along a, −0.81 + 19i along b and −1.6 + 19i along c."]}, "run_times": {"this_property": ["r²SCAN single point with independent-particle optics (9 atoms, 384 k-points, 96-point k-mesh for the optics, 106 bands, k·p interpolation between the k-points): 67 s on 4 vCPUs (AMD EPYC)."]}}